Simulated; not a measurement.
{"formula": "CrS6F2", "space_group": "C2/m", "property": "one free layer's structure and bands, and the energy to peel it off the crystal", "method": {"name": "r²SCAN+rVV10, with HSE06 for the gap that is marked so", "program": "dft", "known_error": "Layers with moments or a Hubbard U are all but untested against measurement, and in our tests of r²SCAN+rVV10 on others its exfoliation energies lay within the wide scatter of measurements for three crystals and 35% under the one measurement for a fourth, the gaps of 11 monolayers were on average a fifth narrower than tunnelling spectra give on a substrate (which itself narrows them), and the ionisation energies of three dichalcogenides were within 0.15 eV of the usual values on a substrate, so that with the narrow gaps their affinities came out 0.4 to 0.6 eV too large, while wide-gap BN's ionisation energy was 1.5 eV too small. Those tests were all without HSE06."}, "notes": ["The gap is called direct or indirect in the zone of the layer's magnetic cell.", "Here k is in the reciprocal vectors of the layer's cell.", "The layer's values leave out spin–orbit coupling.", "The free layer keeps the order of spins that it has within the crystal, and no other was tried.", "The shortest contact between the crystal's layers is S–F.", "The layer was relaxed with about 14 Å of vacuum between its images, keeping its symmetry, and wasn't tested for distortions or unstable vibrations. Its cell is converged to about 0.3% by its stress, with any steps made between relaxations in fixed cells.", "The space group and the ground state are the bulk crystal's, as are the sizes of the errors in the later notes, though their warnings about the method hold for the layer too.", "The remaining notes are on the crystal's structure and ground state.", "Without a U, the gap in r²SCAN+rVV10 of a compound with moments on an open d shell can be several times too narrow.", "r²SCAN+rVV10 can choose the wrong magnetic order, or give one to a crystal that really has none."], "caution": "Some of these results are doubtful; see the notes after them.", "structure": {"free_layer": {"layer_group_in_its_standard_setting": "p112/m", "cell": {"a": 6.855, "b": 9.006, "gamma": 92.82}, "columns": ["element", "x", "y", "height_Å", "moment_within_its_sphere_μB"], "atoms": [["Cr", 0.0, 0.0, 0.0, 3.08], ["Cr", 0.5, 0.0, 0.0, -3.08], ["S", 0.0658, 0.6053, -1.668, 0.02], ["S", 0.4342, 0.3947, -1.668, -0.02], ["S", 0.5658, 0.6053, -1.668, -0.02], ["S", 0.9342, 0.3947, -1.668, 0.02], ["S", 0.0537, 0.2956, 0.0, 0.02], ["S", 0.4463, 0.7044, 0.0, -0.02], ["S", 0.5537, 0.2956, 0.0, -0.02], ["S", 0.9463, 0.7044, 0.0, 0.02], ["S", 0.0658, 0.6053, 1.668, 0.02], ["S", 0.4342, 0.3947, 1.668, -0.02], ["S", 0.5658, 0.6053, 1.668, -0.02], ["S", 0.9342, 0.3947, 1.668, 0.02], ["F", 0.25, 0.0, -1.177, 0.0], ["F", 0.75, 0.0, -1.177, 0.0], ["F", 0.25, 0.0, 1.177, 0.0], ["F", 0.75, 0.0, 1.177, 0.0]], "relaxed_in": "r²SCAN+rVV10"}, "bulk_crystal": {"cell": {"a": 9.183, "b": 10.55, "c": 3.444, "beta": 87.29}, "sites": [["Cr", "2a", 0, 0, 0], ["S", "4i", 0.2965, 0, 0.8929], ["S", "8j", 0.1022, 0.3439, 0.8658], ["F", "4h", 0, 0.1114, 0.5]], "relaxed_in": "r²SCAN+rVV10", "starting_structure": "a calculated one from the Alexandria database"}}, "values": {"exfoliation_energy_meV_per_Å2": 22.0, "exfoliation_energy_meV_per_atom": 77, "layer_band_gap_eV": 0.9, "layer_gap_is_direct": null, "layer_least_direct_gap_eV": 0.91, "layer_least_direct_gap_at": "Γ", "layer_band_gap_hse06_eV": 1.97, "layer_ionisation_energy_eV": 4.83, "layer_electron_affinity_eV": 3.93, "layer_magnetic_order": "antiferromagnetic", "layer_thickness_between_outermost_nuclei_Å": 3.34, "layer_strain_when_freed_percent": {"least": -1.9, "greatest": -0.5}, "layer_spacing_in_the_crystal_Å": 5.27, "shortest_contact_between_layers_Å": 2.93}, "ground_state": {"method": "r²SCAN+rVV10", "program": "dft", "energy_above_hull_meV_per_atom": 314, "magnetic_order": "antiferromagnetic"}, "notes_on_the_results": {"notes": ["The layer's gap comes out indirect, with its valence top at Γ and its conduction bottom at a point near k = (0.19, 0.11), but by under 0.1 eV, too little for the method to settle.", "In HSE06, by the DFT code, at the same positions and without spin–orbit coupling, the layer's gap is 1.97 eV. The crystal's gap in HSE06 is 2.13 eV.", "The cell given is the layer's magnetic one, with 2 times the area of its chemical cell."]}, "run_times": {"this_property": ["r²SCAN+rVV10 single point, 5 runs (18 atoms, spin-polarised): from 12 s (20 k-points, cell with vacuum) to 19 s (140 k-points) on 16 vCPUs (AMD EPYC), summing to 80 s.", "r²SCAN+rVV10 relaxation in a fixed cell, 6 runs (18 atoms, 20 k-points, spin-polarised, cell with vacuum): from 17 s (5 steps) to 27 s (6 steps) on 16 vCPUs (AMD EPYC), summing to 2.1 min.", "r²SCAN+rVV10 single point with band energies, 2 runs (18 atoms, 20 k-points, spin-polarised, cell with vacuum): 32 s (bands at 36 k-points) and 51 s (bands at 81 k-points) on 16 vCPUs (AMD EPYC).", "HSE06 single point with band energies (18 atoms, 6 k-points, bands at 2 k-points, spin-polarised, cell with vacuum): 35 s on 32 vCPUs (AMD EPYC).", "HSE06 single point with band energies (18 atoms, 3×3×3 k-mesh, bands at 7 k-points, spin-polarised): 39 s on 16 vCPUs (AMD EPYC).", "Together these used 1.8 vCPU-hours."]}}